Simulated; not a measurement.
{"formula": "CsSrYCl6", "space_group": "P312", "property": "effective masses", "method": {"name": "r²SCAN+rVV10 without spin–orbit coupling or phonons, as the bare bands' conductivity masses, averaged over each edge's carriers at 300 K", "program": "The DFT code and BoltzTraP2 26.3.1"}, "notes": ["A carrier's mass is the harmonic mean over directions.", "The distance to the next band is the least at one k-point, among the states within 0.1 eV of the edge.", "A density-of-states mass gives the effective density of states at 300 K, and can lie under the conductivity mass where a band isn't parabolic.", "Coordinates of k are in the reciprocal axes of the conventional cell.", "The remaining notes are on the crystal's structure and ground state.", "The gap of a halide in r²SCAN+rVV10 is typically 25 to 35% too narrow, by our tests."], "caution": "Some of these results are doubtful; see the notes after them.", "values": {"electron_mass_mₑ": 5.4, "electron_masses_by_direction_mₑ": {"in the ab plane": 4.6, "along c": 7.8}, "electron_density_of_states_mass_mₑ": 8.2, "effective_density_of_conduction_states_at_300_K_per_cm3": 5.9e+20, "conduction_bottom_at": "near k = (0.33, 0.33, 0.45)", "distance_to_the_next_conduction_band_eV": 0.0, "hole_mass_mₑ": 12, "hole_masses_by_direction_mₑ": {"in the ab plane": 16, "along c": 8.5}, "hole_density_of_states_mass_mₑ": 11, "effective_density_of_valence_states_at_300_K_per_cm3": 9.1e+20, "valence_top_at": "near k = (0.33, 0.33, 0.13)", "distance_to_the_next_valence_band_eV": 0.0}, "structure": {"cell": {"a": 7.334, "c": 7.071}, "sites": [["Cs", "1a", 0, 0, 0], ["Sr", "1d", "1/3", "2/3", 0.5], ["Y", "1f", "2/3", "1/3", 0.5], ["Cl", "6l", 0.3924, 0.024, 0.7176]], "relaxed_in": "r²SCAN+rVV10", "starting_structure": "a calculated one from the Alexandria database"}, "ground_state": {"method": "r²SCAN+rVV10", "program": "dft", "energy_above_hull_meV_per_atom": 62, "magnetic_order": "none"}, "notes_on_the_results": {"on_the_method": {"known_error": "We have no test on bands as narrow as its electrons' and holes', whose masses depend strongly on the functional, and whose real carriers often hop as small polarons."}}, "run_times": {"this_property": ["r²SCAN+rVV10 single point with band energies, 3 runs (9 atoms, 36 k-points): from 7 s (bands at 2 k-points) to 11 s (bands at 33 k-points) on 4 vCPUs, summing to 28 s.", "r²SCAN+rVV10 single point with band energies, 3 runs (9 atoms, 36 k-points): from 13 s (bands at 155 k-points) to 26 s (bands at 320 k-points) on 16 vCPUs (Intel Xeon), summing to 61 s.", "BoltzTraP2, band interpolation and Boltzmann transport (9 atoms, 13 bands, 173 irreducible k-points): 6 s on 4 vCPUs (AMD EPYC).", "Together these used 19 vCPU-minutes."]}}